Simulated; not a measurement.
{"formula": "GeAs4Se8", "space_group": "F-43m", "property": "pair of antisites", "of": {"defect": "As and Ge on each other's sites", "charge": 0}, "method": {"name": "r²SCAN+rVV10 supercell, relaxed in a fixed cell", "program": "dft", "known_error": "It wasn't checked against measurement; in our tests larger cells changed it by up to 0.52 eV, and may change it by more where the two atoms aren't neighbours or leave their sites."}, "notes": ["Two nearby atoms of unlike elements, from among As and Ge, were exchanged in a supercell of 65 atoms that repeats every 11.0 Å, and all atoms were relaxed in the fixed cell.", "Only the neutral defect was calculated, though in a crystal with a gap a charged one may cost less."], "caution": "The crystal's structure or ground state is in some doubt; see the notes after the results.", "structure": {"cell": {"a": 10.975}, "sites": [["Ge", "4a", 0, 0, 0], ["As", "16e", 0.3858, 0.3858, 0.3858], ["Se", "16e", 0.1243, 0.1243, 0.1243], ["Se", "16e", 0.6191, 0.6191, 0.6191]], "relaxed_in": "r²SCAN+rVV10", "starting_structure": "a calculated one from the Open Quantum Materials Database"}, "values": {"energy_to_exchange_two_nearby_atoms_eV": 0.86}, "ground_state": {"method": "r²SCAN+rVV10", "program": "dft", "energy_above_hull_meV_per_atom": 47, "magnetic_order": "none"}, "notes_on_the_results": {"notes": ["The pair is As–Ge (4.59 Å), whose exchange takes 0.86 eV.", "The mean distance to the atoms that were nearest to each site goes from 2.56 to 2.62 Å with Ge on As's site (3 Se) and from 2.36 to 2.37 Å with As on Ge's site (4 Se).", "The crystal's gap in r²SCAN+rVV10 is 0.55 eV, and the swap leaves no level deep in it, and no free electrons or holes.", "A learned potential (PET-OMat) gave DFT its first guess, and found no other low minimum by pushing the atoms around this pair, leaving aside any in which it goes back.", "The remaining notes are on the crystal's structure and ground state.", "At its size, the gap in r²SCAN+rVV10 is typically 20 to 40% too narrow, by our tests, and can be under half the real one."]}, "run_times": {"this_property": ["The learned potential PET-OMat, relaxations of a supercell with an antisite pair (65 atoms, 1 defect position): 42 s on 16 vCPUs (AMD EPYC).", "r²SCAN+rVV10 relaxation in a fixed cell, 2 runs (65 atoms, 3×3×3 k-mesh): 2.8 min (5 steps) and 3.9 min (7 steps) on 16 vCPUs (AMD EPYC).", "r²SCAN+rVV10 single point, 3 runs (65 atoms): from 2.3 min (45 k-points) to 3.4 min (3×3×3 k-mesh, spin-polarised) on 16 vCPUs (AMD EPYC), summing to 8.3 min.", "r²SCAN+rVV10 single point, 2 runs (13 atoms): 22 s (135 k-points) and 34 s (225 k-points) on 4 vCPUs (AMD EPYC).", "Together these used 4.3 vCPU-hours.", "Its runs, timed or not, include those on the perfect crystal."]}}